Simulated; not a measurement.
{"formula": "LiInHfBr6", "space_group": "P-31c", "property": "orbital make-up of the electronic states", "method": {"name": "r²SCAN+rVV10, with Löwdin's projections of the states", "program": "our DFT code", "known_error": "In our tests on 61 crystals, our DFT code and VASP agreed within 0.05 eV on a centre and 1 point on a share nine times in ten, but another choice of orbitals often changes a share by 10 to 60% of itself, and typically moves a centre by 0.1 eV, or by 0.3 for an early metal's d and 0.7 for a metal's p."}, "notes": ["Our DFT code projects the states on free atoms' orbitals, made orthogonal by Löwdin's method, and our own script averages over energy, so counts and shares are approximate.", "A shell's centre is the mean energy of the middle 80% of its filled states, over all its element's atoms, and its marks are the means around their 10% and 90% points. Its count includes its share of the bonds, so a formally empty shell has one too.", "Energies are from the valence-band top, and states are counted down to −17 eV. A shell may have gaps between its marks, so its centre is a mean and needn't be a level. Weight in a distant band can pull a mark far out, and the centre too.", "The shares of the highest filled and the lowest empty state are means over any states that are degenerate with them. Those within 0.3 eV can differ, since a flatter band nearby can outweigh that state.", "The rest of the states lies in shells that aren't named, such as most elements' outer s, or in no orbital, as between the atoms. Most metals' empty p shells aren't projected on, so their neighbours' counts and shares take in part of that weight.", "These states are calculated without spin–orbit coupling, which would split Br 4p, Hf 5d and In 5p.", "The remaining notes are on the crystal's structure and ground state.", "The gap of a halide in r²SCAN+rVV10 is typically 25 to 35% too narrow, by our tests."], "values": {"filled_shells": {"In 5s": {"electrons_per_atom": 1.9, "centre_eV": -2.45, "lower_mark_eV": -5.1, "upper_mark_eV": -0.4}, "In 5p": {"electrons_per_atom": 0.8, "centre_eV": null, "lower_mark_eV": null, "upper_mark_eV": -2.1}, "Hf 5d": {"electrons_per_atom": 2.5, "centre_eV": null, "lower_mark_eV": null, "upper_mark_eV": -2.4}, "Br 4p": {"electrons_per_atom": 5.4, "centre_eV": -2.86, "lower_mark_eV": -4.4, "upper_mark_eV": -1.7}}, "shares_within_0.3_eV_of_the_valence_band_top_percent": {"Br 4p": 50, "In 5s": 45, "Hf 5d": 2, "the rest": 3}, "shares_within_0.3_eV_of_the_conduction_band_bottom_percent": {"Hf 5d": 73, "Br 4p": 12, "In 5p": 10, "the rest": 5}, "shares_of_the_highest_filled_state_percent": {"Br 4p": 53, "In 5s": 46, "the rest": 2}, "shares_of_the_lowest_empty_state_percent": {"Hf 5d": 73, "In 5p": 16, "Br 4p": 6, "the rest": 5}}, "structure": {"cell": {"a": 6.917, "c": 13.691}, "sites": [["Li", "2c", "1/3", "2/3", 0.25], ["In", "2b", 0, 0, 0], ["Hf", "2d", "2/3", "1/3", 0.25], ["Br", "12i", 0.0105, 0.3779, 0.6387]], "relaxed_in": "r²SCAN+rVV10", "starting_structure": "a calculated one from the Alexandria database"}, "ground_state": {"method": "r²SCAN+rVV10", "program": "our DFT code", "energy_above_hull_meV_per_atom": 41, "magnetic_order": "none"}, "notes_on_the_results": {"notes": ["Part of In 5p lies far down, among the s bands, which pull its lower mark down to −15.1 eV, and can pull its centre too, which comes out at −5.47 eV, so neither is given as a value.", "Part of Hf 5d lies far down, among the s bands, which pull its lower mark down to −12.8 eV, and can pull its centre too, which comes out at −4.36 eV, so neither is given as a value."]}, "run_times": {"this_property": ["Our DFT code, r²SCAN+rVV10 single point with density of states (18 atoms, 75 k-points, 400-point k-mesh for the density of states): 34 s on 16 vCPUs (Intel Xeon)."]}}